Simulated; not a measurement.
{"material": "amorphous Sb₄₅Ge₁₈S₃₁Se₆", "nominal_atomic_percent": {"Ge": 18.0, "S": 31.0, "Sb": 45.0, "Se": 6.0}, "how_its_cells_were_made": "A learned potential (a NEP) cooled 6 melts of about 100 atoms (starting temperature 1200 K) at 0.7 K/ps, under 0.3 GPa, and another, PET-MAD, annealed them. VASP, in r²SCAN+rVV10 without spin, then relaxed each glass's atoms and volume at 0 K. The melts were cooled under a load, which was chosen to bring six trial glasses near their measured densities. So fast a quench leaves more disorder than a real glass has, and the composition may really crystallise or unmix.", "cells": 6, "density": {"method": "The volume that VASP's r²SCAN+rVV10 gave after the learned potential's quench.", "known_error": "It was about 4% under the measured density in 32 chalcogenide glasses and films.", "g_per_cm3": 4.79}, "thermal_conductivity": {"method": "Calculated by the harmonic theory of Allen and Feldman, in r²SCAN+rVV10 without spin, by our plane-wave PAW DFT code. That relaxed each cell's atoms again at its volume, to 0.003 eV/Å, and found its force constants by perturbation theory, at 300 eV and Γ. They were interpolated to 4×4×4 wavevectors, with the long-ranged forces of the Born charges. Those forces are left out in cells 1, 3, 4, 5 and 6, and the levels there are smeared by 0.05 eV. A mode's diffusivity sums its couplings to the others by the heat flux, and we gave that sum's delta function a Gaussian's standard deviation of 0.43 to 0.46 meV, which is four spacings of the lower half of the modes. The modes have Bose–Einstein statistics, and the structure is frozen at every temperature. Anharmonicity, the long free paths of sound waves, any electrons' heat and a film's interfaces are left out.", "known_error": "It usually reads low, and it failed its check on changes. For about 35 chalcogenide glasses and films at room temperature, it gave a median of about 0.75 of the measured value, and 0.6 to 1.15 for eight in ten. Most bulk selenides read about 0.7, as did Ge₂Sb₂Te₅, the best-measured film, while one laboratory's films and two Te-rich glasses mostly read high. It followed the changes among bulk Ge–Ga–Se glasses, but among like tellurides it did worse than assuming none. Other temperatures are unchecked, and many such glasses soften or crystallise below 600 K.", "numerical_tests": "In tests on about ten chalcogenide cells, another k-point moved the value at 300 K by up to 4%, and the recommended 500 eV by about 1% at most. Leaving out the Born charges' forces lowered it by 2 to 6%. VASP's force constants, with our own sum, gave 7% more in one cell. Twice the atoms moved GeSe₂'s by −1 ± 3%.", "at_300_k_w_per_m_k": 0.158, "its_standard_error_over_the_cells": 0.003, "by_cell_at_300_k_w_per_m_k": {"1": 0.153, "2": 0.162, "3": 0.155, "4": 0.151, "5": 0.157, "6": 0.173}, "thermal_diffusivity_at_300_k_mm2_per_s": 0.116, "by_temperature_w_per_m_k": {"100 K": 0.142, "150 K": 0.151, "200 K": 0.155, "250 K": 0.157, "300 K": 0.158, "400 K": 0.16, "500 K": 0.16, "600 K": 0.16}, "notes_on_the_results": {"cautions": ["Cell 1: Its response to a field was very uneven, or off by over 10% by the program's estimate, so it was run again without the field.", "Cell 5: Its response to a field was very uneven, or off by over 10% by the program's estimate, so it was run again without the field."]}}, "minimum_thermal_conductivity": {"method": "Cahill and Pohl's formula, for comparison, with the speeds of sound from Voigt's averages of VASP's r²SCAN+rVV10 elastic constants. For those a learned potential proposed how the ions follow a strain.", "known_error": "It reads high. For about 35 chalcogenides, the value at 300 K was a median 1.3 times the measured one, and 1.1 to 2.1 for eight in ten. Such cells' Young's moduli average about 14% under the measured ones, so the speeds are probably a little low.", "longitudinal_and_transverse_speeds_km_per_s": [2.69, 1.47], "at_300_k_w_per_m_k": 0.33, "at_high_temperature_w_per_m_k": 0.33}, "thermodynamics": {"method": "Our harmonic sums over the same r²SCAN+rVV10 modes of our DFT code, at constant volume.", "known_error": "They weren't checked against measurements. They leave out anharmonicity, expansion, the glass transition and the configurational entropy.", "heat_capacity_j_per_g_k": {"100 K": 0.205, "150 K": 0.245, "200 K": 0.266, "250 K": 0.277, "300 K": 0.284, "400 K": 0.292, "500 K": 0.295, "600 K": 0.297}, "vibrational_entropy_at_300_k_j_per_k_and_mole_of_atoms": 39.7, "zero_point_energy_mev_per_atom": 28.5}, "vibrations": {"method": "Our sums over the same harmonic r²SCAN+rVV10 modes and Allen–Feldman diffusivities of our DFT code, with the cells pooled. A participation ratio is 1 where all atoms share a mode's energy equally.", "known_error": "They weren't checked against measurements. In four cells of various glasses, VASP's wavenumbers agreed within about 5 cm⁻¹ (root mean square). So small a cell describes the lowest band poorly, and overstates a localised mode's participation ratio.", "columns": ["per cent of the modes", "their mean diffusivity in mm²/s", "per cent of the conductivity at 300 K", "their mean participation ratio at Γ", "per cent of the infrared intensity at Γ, by the Born charges of cell 2"], "by_wavenumber_per_cm": {"0 to 50": [14.1, 0.325, 41.7, 0.4, 2.4], "50 to 100": [23.8, 0.171, 36.9, 0.41, 7.4], "100 to 150": [19.4, 0.072, 12.4, 0.28, 14.4], "150 to 200": [16.3, 0.037, 5.3, 0.19, 10.5], "200 to 250": [6.3, 0.01, 0.5, 0.05, 13.3], "250 to 300": [7.4, 0.03, 1.7, 0.08, 19.6], "300 to 350": [6.5, 0.018, 0.9, 0.06, 17.1], "350 to 400": [5.9, 0.015, 0.6, 0.07, 15.2], "400 to 450": [0.4, 0.004, 0.0, 0.04, 0.0]}}, "run_times": ["r²SCAN+rVV10 relaxation, perturbation theory with a field and Allen–Feldman sums in our DFT code, 3 runs (98 to 102 atoms): 685 to 861 s each on 16 vCPUs (AMD EPYC).", "r²SCAN+rVV10 relaxation, perturbation theory and Allen–Feldman sums in our DFT code, 5 runs (98 to 102 atoms): 623 to 1,006 s each on 16 vCPUs (AMD EPYC)."]}